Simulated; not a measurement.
{"material": "amorphous Si₇₉Ca₂₁ oxynitride with 32% N", "nominal_atomic_percent": {"Ca": 8.26, "N": 19.42, "O": 41.26, "Si": 31.06}, "how_its_cells_were_made": "The learned potential PET-MAD-S 1.6 cooled 6 melts of about 103 atoms (starting temperature 3600 to 4400 K) at 80 to 96 K/ps, with its pressure corrected to DFT's, to 45% of their starting temperature, and then to 300 K in a few ps. VASP, in r²SCAN+rVV10 without spin, then relaxed each glass's atoms and volume at 0 K. Springs kept the hot anions from pairing. So fast a quench leaves more disorder than a real glass has, and the composition may really crystallise or unmix.", "cell": "Number 1 of 6. One cell's values scatter about the glass's.", "atoms_in_the_cell": {"Ca": 8, "N": 20, "O": 42, "Si": 32}, "structure": {"method": "A learned potential's quench, last relaxed in r²SCAN+rVV10 by our DFT code.", "cubic_cell_side_angstrom": 10.965, "positions_angstrom": {"Ca": [[6.15, 7.91, 0.08], [2.31, 6.77, 0.51], [0.35, 5.08, 8.57], [0.5, 1.72, 6.56], [4.11, 2.93, 8.32], [0.62, 2.86, 2.41], [7.54, 0.45, 9.71], [8.15, 10.23, 5.42]], "N": [[8.55, 6.69, 3.9], [5.21, 1.68, 1.8], [4.81, 9.9, 5.85], [0.13, 5.73, 3.93], [6.99, 0.48, 7.24], [8.27, 4.69, 10.15], [0.05, 8.96, 8.27], [2.85, 8.96, 7.69], [6.85, 6.05, 6.24], [6.18, 4.43, 8.06], [10.07, 0.63, 9.6], [2.74, 5.43, 4.81], [8.79, 8.17, 6.39], [9.25, 1.31, 5.99], [7.47, 3.1, 5.84], [6.32, 2.48, 10.14], [5.4, 9.96, 0.83], [6.94, 6.95, 9.11], [4.0, 0.7, 7.49], [2.41, 1.67, 1.71]], "O": [[1.03, 1.63, 4.33], [8.62, 7.23, 0.09], [9.57, 6.72, 8.67], [8.2, 8.72, 2.07], [9.81, 3.51, 4.36], [6.52, 8.4, 4.18], [3.53, 0.67, 3.88], [1.55, 9.98, 3.4], [4.95, 4.1, 5.71], [0.73, 4.31, 6.14], [9.58, 5.04, 1.71], [10.94, 2.93, 8.36], [2.0, 7.41, 2.96], [1.94, 10.76, 5.82], [9.43, 5.5, 6.12], [2.73, 9.1, 1.19], [3.72, 3.2, 3.57], [3.24, 0.12, 10.5], [10.15, 1.22, 1.93], [1.32, 6.77, 6.87], [1.59, 7.0, 9.38], [4.02, 8.5, 10.08], [4.68, 6.99, 7.86], [4.02, 8.87, 3.48], [10.26, 9.31, 0.13], [7.58, 0.42, 1.31], [4.42, 6.57, 0.96], [10.45, 3.28, 10.9], [6.68, 6.65, 1.99], [6.06, 10.69, 3.44], [3.82, 2.76, 10.68], [8.2, 2.92, 1.27], [5.02, 5.46, 3.44], [2.72, 4.59, 7.61], [8.08, 1.65, 3.54], [1.92, 5.02, 2.08], [1.51, 1.93, 10.06], [5.61, 4.27, 1.13], [8.2, 2.59, 8.4], [5.53, 9.55, 8.36], [8.73, 9.35, 8.98], [10.43, 7.44, 1.96]], "Si": [[3.25, 10.35, 6.69], [5.25, 9.52, 4.27], [2.71, 1.57, 0.1], [1.77, 5.86, 3.42], [8.36, 6.69, 5.69], [10.49, 4.77, 5.17], [2.57, 8.9, 2.8], [1.96, 0.36, 4.24], [5.46, 10.82, 7.24], [9.87, 6.19, 2.86], [7.41, 7.63, 3.06], [4.12, 4.51, 4.38], [6.02, 0.17, 1.84], [1.47, 7.97, 8.09], [5.33, 2.8, 0.47], [7.18, 3.6, 9.24], [9.1, 4.01, 0.52], [8.33, 6.35, 9.71], [10.89, 2.09, 9.73], [8.62, 1.5, 1.99], [6.15, 6.24, 7.87], [7.95, 1.83, 6.98], [8.68, 2.41, 4.83], [3.88, 9.77, 0.2], [9.42, 8.29, 1.02], [5.33, 5.67, 1.87], [4.3, 8.47, 8.45], [10.22, 9.96, 9.54], [9.45, 8.25, 7.92], [6.46, 4.35, 6.31], [2.07, 5.36, 6.38], [3.73, 1.83, 2.71]]}}, "density": {"method": "The volume that VASP's r²SCAN+rVV10 gave after the learned potential's quench.", "known_error": "It was 4% from the measured density (root mean square) in 45 oxide glasses and dense films.", "g_per_cm3": 2.73}, "thermal_conductivity": {"method": "Calculated by the harmonic theory of Allen and Feldman, in r²SCAN+rVV10 without spin, by our plane-wave PAW DFT code. That relaxed the cell's atoms again at its volume, to 0.003 eV/Å, and found its force constants by perturbation theory, at 500 eV and Γ. They were interpolated to 4×4×4 wavevectors, with the long-ranged forces of the Born charges. A mode's diffusivity sums its couplings to the others by the heat flux, and we gave that sum's delta function a Gaussian's standard deviation of 1.5 meV, which is four spacings of the lower half of the modes. The modes have Bose–Einstein statistics, and the structure is frozen at every temperature. Anharmonicity, the long free paths of sound waves, any electrons' heat and a film's interfaces are left out.", "known_error": "It usually reads low, and it failed its check on films. For about 55 bulk oxide glasses at room temperature, it gave a median 0.8 of the measured value, and 0.65 to 1.1 for eight in ten. About a quarter of those were measured as diffusivities, which we multiplied by our own heat capacities. For 19 oxide and nitride films the median was 0.8 too, but that range was 0.5 to 1.6, and it predicted the changes between one laboratory's films no better than assuming none. In–Zn and In–Ga–Zn oxides read 0.45 to 0.75, and no oxide of Hf or Zr could be checked. Other temperatures are nearly unchecked, and the cold values can be much lower still, as Si₃N₄'s was at 100 K.", "at_300_k_w_per_m_k": 0.966, "along_x_y_and_z_at_300_k_w_per_m_k": [0.864, 1.02, 1.02], "by_temperature_w_per_m_k": {"100 K": 0.437, "150 K": 0.638, "200 K": 0.783, "250 K": 0.888, "300 K": 0.966, "400 K": 1.07, "500 K": 1.14, "600 K": 1.18}}, "dielectric_response": {"method": "Perturbation theory in r²SCAN+rVV10 by our DFT code, on a shifted 2×2×2 mesh, with the ions' part from the harmonic modes at Γ. One soft mode can dominate that part in a cell.", "known_error": "These weren't themselves checked against measurements. In 356 oxide cells both constants were a median 2% above those of a method in VASP, whose static constant erred by about 25% against measured oxides. That one was 1.6 to 1.8 times too high for five of nine films with much La or Zr, and only 0.4 to 0.6 of the four highest measured constants, those of Nb₂O₅, SrTa₂O₆, LaLuO₃ and a bismuth borate.", "electronic_dielectric_constant": 2.91, "static_dielectric_constant": 6.89, "mean_born_charges_e": {"Ca": 2.39, "N": -2.17, "O": -1.84, "Si": 3.17}}, "run_times": ["r²SCAN+rVV10 relaxation, perturbation theory with a field and Allen–Feldman sums in our DFT code (102 atoms): 424 s on 16 vCPUs (AMD EPYC)."]}